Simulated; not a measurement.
{"formula": "CuAu3", "space_group": "Pm-3m", "property": "Raman spectrum", "method": {"name": "harmonic modes at Γ, from force constants by perturbation theory in r²SCAN", "program": "The DFT code, with our own scripts for the modes and their symmetries", "known_error": "In our tests on 8 metals, half of 23 measured Raman lines were met within 2.1%, but three were 13 to 15% off."}, "notes": ["The k-points can move a metal's low modes far: in our tests a denser mesh raised one by half in one metal, and made a large imaginary one real in another.", "The values leave out spin–orbit coupling.", "The remaining notes are on the crystal's structure and ground state.", "A real form can lie above another if it is made at high pressure or temperature. DFT can also misrank two forms, as r²SCAN puts rutile above anatase, and hcp Co above bcc."], "caution": "The crystal's structure or ground state is in some doubt; see the notes after the results.", "structure": {"cell": {"a": 4.01}, "sites": [["Cu", "1a", 0, 0, 0], ["Au", "3c", 0, 0.5, 0.5]], "relaxed_in": "r²SCAN", "starting_structure": "a measured one from the Crystallography Open Database"}, "values": {"lines_allowed_by_symmetry": 0, "strongest_line_cm-1": null, "strongest_line_percent_of_area": null, "strongest_line_efficiency_1e-9_per_cm_per_sr": 0, "total_efficiency_1e-9_per_cm_per_sr": 0, "lines": [], "optical_modes_by_where_symmetry_allows_them": {"infrared": "2T1u", "neither Raman nor infrared": "T2u"}}, "ground_state": {"method": "r²SCAN", "program": "dft", "energy_above_hull_meV_per_atom": 13, "magnetic_order": "none"}, "notes_on_the_results": {"notes": ["There is no first-order Raman line. Weaker scattering by pairs of phonons isn't calculated.", "A separate calculation of its harmonic spectrum, by frozen waves, found no imaginary mode at its own wavevectors.", "The remaining notes are on the crystal's structure and ground state.", "Another structure of this formula, one from Alexandria in space group P4/mmm, lies 10 meV per atom below the crystal."]}, "run_times": {"this_property": ["r²SCAN DFPT Γ-point phonons with their ground state (4 atoms, 3,456 k-points): 3.0 min on 16 vCPUs (AMD EPYC)."]}}